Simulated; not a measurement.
{"formula": "CaGaSn2", "space_group": "P4/mmm", "property": "plasma frequency and Fermi velocity", "method": {"name": "r²SCAN", "program": "The DFT code and BoltzTraP2 26.3.1", "known_error": "In our tests on 28 metals, its plasma frequencies missed the measured ones by 13% in the median and were mostly too high, most of all in the magnets Fe and FeSn, at 1.7 and 2.6 times the measured."}, "notes": ["BoltzTraP2 interpolated the bands from 1254 irreducible k-points. The sums over the Fermi surface are at 300 K, without spin–orbit coupling. The plasma frequency is Drude's, unscreened. All electrons are taken to have one mean free path λ, which isn't calculated. Correlations that make electrons heavier are left out.", "The remaining notes are on the crystal's structure and ground state.", "r²SCAN puts grey tin, the reference for Sn, about 0.1 eV per atom too far below white tin, the metal (against the real difference in Mehl et al., arXiv:2010.07168). So a metal's formation energy can be about 0.1 eV too high for each Sn atom, as our fit to measured intermetallics also finds, with a wide scatter. That changes its energy above the hull only where elemental Sn is a competing phase."], "structure": {"cell": {"a": 4.515, "c": 4.817}, "sites": [["Ca", "1a", 0, 0, 0], ["Ga", "1c", 0.5, 0.5, 0], ["Sn", "2e", 0, 0.5, 0.5]], "relaxed_in": "r²SCAN", "starting_structure": "a calculated one from the Alexandria database"}, "values": {"plasma_frequency_eV": 6.56, "rms_fermi_velocity_1e5_m_per_s": 9.83, "resistivity_times_mean_free_path_1e-16_ohm_m2": 12.2, "lowest_plasma_frequency_eV": 6.09, "highest_plasma_frequency_eV": 6.78, "resistivity_times_mean_free_path_along_best_axis_1e-16_ohm_m2": 11.7, "resistivity_times_mean_free_path_along_worst_axis_1e-16_ohm_m2": 13.3}, "ground_state": {"method": "r²SCAN", "program": "dft", "energy_above_hull_meV_per_atom": 114, "magnetic_order": "none"}, "notes_on_the_results": {"notes": ["The plasma frequency is 6.78 eV in the ab plane and 6.09 along c, with a root mean square of 6.56. On their own k-mesh, these sums have 0.42 states per eV and atom at the Fermi level.", "The resistivity times λ is 11.7 × 10⁻¹⁶ Ω m² in the ab plane and 13.3 along c, with a harmonic mean of 12.2."]}, "run_times": {"this_property": ["r²SCAN single point with band energies, 6 runs (4 atoms, 432 k-points): from 9 s (bands at 84 k-points) to 17 s (bands at 320 k-points) on 4 vCPUs (AMD EPYC), summing to 83 s.", "r²SCAN single point with band energies (4 atoms, 432 k-points, bands at 1,254 k-points): 11 s on 16 vCPUs (AMD EPYC).", "BoltzTraP2, band interpolation and Boltzmann transport, 4 runs (4 atoms): from 10 s (3 bands, 210 irreducible k-points) to 20 s (4 bands, 1,254 irreducible k-points) on 4 vCPUs (Intel Xeon), summing to 57 s.", "Together these used 12 vCPU-minutes."]}}